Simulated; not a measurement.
{"series": "Core levels after a step on bare Mo(110): a precursor of Si dissociates at its bond to Cl", "what_changes": "the rest of the precursor", "about": "These values are gathered from the members' own records, and the series may have further members that aren't given here. A pair of members is compared in the methods that have both. The methods disagree on it if two put it in opposite orders, each by more than any stated margin, and it's otherwise too close to tell if one is within that margin. Signs are counted likewise. A percentage is null where the mean size is within the margin. Agreement between methods doesn't show that they're right.", "quantities": [{"quantity": "Si 2p3/2 binding energy from the Fermi level, in eV", "methods_and_checks": ["Plane-wave PAW DFT in VASP 6.6.1, as the difference of total energies with and without a core hole, corrected on a surface for the hole's periodic images. Each functional takes the same structure, which r²SCAN+rVV10 in our DFT code relaxed, mostly from a learned potential's proposal. Each element's binding energies are tied to one measured line, so the functionals' agreement on their size shows little, and it's their changes between members that test them. The runs have a frozen core, and on our test molecules r²SCAN's 2p shifts of Al, Si, P and S were on average 6 to 7% larger than all-electron PySCF's, by up to 0.6 eV, and some metals' were off by as large a share or more. A small shift whose initial- and final-state parts nearly cancel can be off by a larger one. A member with unlike atoms of an element gives the sort that its note names. Unless the quantity names an element, that atom can be of another element from one member to the next, as the one that binds comes first. Outside metals each face has its own zero, its vacuum level, so a change of binding energy between faces includes that of their potentials, and spectra wouldn't show it as it stands. Members can differ in their site and coverage, and their own records have the known errors."], "members": [{"member": "SiCl₄", "note": "2p3/2 of Si in Cl3Si, bonded to 3 Cl, and to 2 Mo of the surface; its own record has a doubt; its sort is unchecked against measurements", "r²SCAN": 101.19, "RPBE": 101.12, "PBEsol": 101.17}, {"member": "SiH₂Cl₂", "note": "2p3/2 of Si in ClH2Si, bonded to 2 H and Cl, and to 3 Mo of the surface; its sort is unchecked against measurements", "r²SCAN": 100.36, "RPBE": 100.36, "PBEsol": 100.41}], "agreement": {"margin": 0.1, "all methods": {"on_each_member's_sign": {"agree": 2, "disagree": 0}, "on_each_pair's_order": {"agree": 1, "disagree": 0}}, "RPBE against r²SCAN": {"on_each_member's_sign": {"agree": 2, "disagree": 0}, "on_each_pair's_order": {"agree": 1, "disagree": 0}, "mean_difference": -0.035, "mean_absolute_difference_as_percent_of_the_mean_size": 0.0, "mean_absolute_difference_in_changes_between_members_as_percent_of_their_mean_size": 8.4}, "PBEsol against r²SCAN": {"on_each_member's_sign": {"agree": 2, "disagree": 0}, "on_each_pair's_order": {"agree": 1, "disagree": 0}, "mean_difference": 0.015, "mean_absolute_difference_as_percent_of_the_mean_size": 0.0, "mean_absolute_difference_in_changes_between_members_as_percent_of_their_mean_size": 8.4}}}, {"quantity": "Cl 2p3/2 binding energy from the Fermi level, in eV", "methods_and_checks": ["Plane-wave PAW DFT in VASP 6.6.1, as the difference of total energies with and without a core hole, corrected on a surface for the hole's periodic images. Each functional takes the same structure, which r²SCAN+rVV10 in our DFT code relaxed, mostly from a learned potential's proposal. Each element's binding energies are tied to one measured line, so the functionals' agreement on their size shows little, and it's their changes between members that test them. The runs have a frozen core, and on our test molecules r²SCAN's 2p shifts of Al, Si, P and S were on average 6 to 7% larger than all-electron PySCF's, by up to 0.6 eV, and some metals' were off by as large a share or more. A small shift whose initial- and final-state parts nearly cancel can be off by a larger one. A member with unlike atoms of an element gives the sort that its note names. Unless the quantity names an element, that atom can be of another element from one member to the next, as the one that binds comes first. Outside metals each face has its own zero, its vacuum level, so a change of binding energy between faces includes that of their potentials, and spectra wouldn't show it as it stands. Members can differ in their site and coverage, and their own records have the known errors."], "members": [{"member": "SiCl₄", "note": "2p3/2 of Cl, bonded to 3 Mo of the surface; its own record has a doubt; its sort is unchecked against measurements", "r²SCAN": 199.39, "RPBE": 199.41, "PBEsol": 199.45}, {"member": "SiH₂Cl₂", "note": "2p3/2 of Cl, bonded to 3 Mo of the surface; its sort is unchecked against measurements", "r²SCAN": 199.4, "RPBE": 199.42, "PBEsol": 199.45}], "agreement": {"margin": 0.1, "all methods": {"on_each_member's_sign": {"agree": 2, "disagree": 0}, "on_each_pair's_order": {"agree": 0, "disagree": 0, "too_close_to_tell": 1}}, "RPBE against r²SCAN": {"on_each_member's_sign": {"agree": 2, "disagree": 0}, "on_each_pair's_order": {"agree": 0, "disagree": 0, "too_close_to_tell": 1}, "mean_difference": 0.02, "mean_absolute_difference_as_percent_of_the_mean_size": 0.0, "mean_absolute_difference_in_changes_between_members_as_percent_of_their_mean_size": null}, "PBEsol against r²SCAN": {"on_each_member's_sign": {"agree": 2, "disagree": 0}, "on_each_pair's_order": {"agree": 0, "disagree": 0, "too_close_to_tell": 1}, "mean_difference": 0.055, "mean_absolute_difference_as_percent_of_the_mean_size": 0.0, "mean_absolute_difference_in_changes_between_members_as_percent_of_their_mean_size": null}}}, {"quantity": "shift from the substrate's own line, of a surface atom that the species has changed, in eV", "methods_and_checks": ["Plane-wave PAW DFT in VASP 6.6.1, as the difference of total energies with and without a core hole, corrected on a surface for the hole's periodic images. Each functional takes the same structure, which r²SCAN+rVV10 in our DFT code relaxed, mostly from a learned potential's proposal. Each element's binding energies are tied to one measured line, so the functionals' agreement on their size shows little, and it's their changes between members that test them. The runs have a frozen core, and on our test molecules r²SCAN's 2p shifts of Al, Si, P and S were on average 6 to 7% larger than all-electron PySCF's, by up to 0.6 eV, and some metals' were off by as large a share or more. A small shift whose initial- and final-state parts nearly cancel can be off by a larger one. A member with unlike atoms of an element gives the sort that its note names. Unless the quantity names an element, that atom can be of another element from one member to the next, as the one that binds comes first. Outside metals each face has its own zero, its vacuum level, so a change of binding energy between faces includes that of their potentials, and spectra wouldn't show it as it stands. Members can differ in their site and coverage, and their own records have the known errors."], "members": [{"member": "SiCl₄", "note": "3d5/2 of surface Mo bonded to 10 Mo, and to Si of the species; its own record has a doubt; its sort is unchecked against measurements", "r²SCAN": -0.48, "RPBE": -0.46, "PBEsol": -0.47}, {"member": "SiH₂Cl₂", "note": "3d5/2 of surface Mo bonded to H and 10 Mo, and to Si of the species; its sort is unchecked against measurements", "r²SCAN": -0.21, "RPBE": -0.22, "PBEsol": -0.23}], "agreement": {"margin": 0.1, "all methods": {"on_each_member's_sign": {"agree": 2, "disagree": 0}, "on_each_pair's_order": {"agree": 1, "disagree": 0}}, "RPBE against r²SCAN": {"on_each_member's_sign": {"agree": 2, "disagree": 0}, "on_each_pair's_order": {"agree": 1, "disagree": 0}, "mean_difference": 0.005, "mean_absolute_difference_as_percent_of_the_mean_size": 4.3, "mean_absolute_difference_in_changes_between_members_as_percent_of_their_mean_size": 11.1}, "PBEsol against r²SCAN": {"on_each_member's_sign": {"agree": 2, "disagree": 0}, "on_each_pair's_order": {"agree": 1, "disagree": 0}, "mean_difference": -0.005, "mean_absolute_difference_as_percent_of_the_mean_size": 4.3, "mean_absolute_difference_in_changes_between_members_as_percent_of_their_mean_size": 11.1}}}]}